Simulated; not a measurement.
{"formula": "Ba3Pd2Ga4", "space_group": "P-6m2", "property": "orbital make-up of the electronic states", "method": {"name": "r²SCAN, with Löwdin's projections of the states", "program": "our DFT code", "known_error": "In our tests on 61 crystals, our DFT code and VASP agreed within 0.05 eV on a centre and 1 point on a share nine times in ten, but another choice of orbitals often changes a share by 10 to 60% of itself, and typically moves a centre by 0.1 eV, or by 0.3 for an early metal's d and 0.7 for a metal's p."}, "notes": ["Our DFT code projects the states on free atoms' orbitals, made orthogonal by Löwdin's method, and our own script averages over energy, so counts and shares are approximate.", "A shell's centre is the mean energy of the middle 80% of its filled states, over all its element's atoms, and its marks are the means around their 10% and 90% points. Its count includes its share of the bonds, so a formally empty shell has one too.", "Energies are from the Fermi level, and states are counted down to −12 eV, or −17 for Ba 5p, Ga 4s and Ga 4p. A shell may have gaps between its marks, so its centre is a mean and needn't be a level. Weight in a distant band can pull a mark far out, and the centre too.", "Densities of states are of both spins, and are converged to about 5%, except beside narrow peaks and in dips. Those at the Fermi level are averaged over about 0.1 eV, so beside a steep edge they take in its tail.", "The rest of the states lies in shells that aren't named, such as most elements' outer s, or in no orbital, as between the atoms. Most metals' empty p shells aren't projected on, so their neighbours' counts and shares take in part of that weight.", "The empty d shell of Ba is projected on for the shares, and not for the counts.", "The d shell of Ba is wide enough to take in part of the neighbours' states, so its weight at the Fermi level can be too high.", "These states are calculated without spin–orbit coupling, which would split Ba 5p."], "structure": {"cell": {"a": 4.4, "c": 30.024}, "sites": [["Ba", "2g", 0, 0, 0.0749], ["Ba", "2g", 0, 0, 0.2489], ["Ba", "2g", 0, 0, 0.4136], ["Pd", "1c", "1/3", "2/3", 0], ["Pd", "1e", "2/3", "1/3", 0], ["Pd", "2h", "1/3", "2/3", 0.3306], ["Ga", "1d", "1/3", "2/3", 0.5], ["Ga", "1f", "2/3", "1/3", 0.5], ["Ga", "2h", "1/3", "2/3", 0.1618], ["Ga", "2i", "2/3", "1/3", 0.162], ["Ga", "2i", "2/3", "1/3", 0.3309]], "relaxed_in": "r²SCAN", "starting_structure": "a calculated one from the Alexandria database"}, "values": {"filled_shells": {"Ba 5p": {"electrons_per_atom": 6.0, "centre_eV": -13.7, "lower_mark_eV": -13.9, "upper_mark_eV": -13.3}, "Pd 4d": {"electrons_per_atom": 9.5, "centre_eV": -2.94, "lower_mark_eV": -3.9, "upper_mark_eV": -1.5}, "Ga 4s": {"electrons_per_atom": 1.3, "centre_eV": -6.16, "lower_mark_eV": -8.0, "upper_mark_eV": -2.5}, "Ga 4p": {"electrons_per_atom": 2.5, "centre_eV": -2.0, "lower_mark_eV": -7.0, "upper_mark_eV": -0.3}}, "states_at_the_fermi_level_per_eV_per_atom": 0.62, "mean_states_per_eV_per_atom_in_ranges_from_the_fermi_level": {"−1.5 to 0 eV": 0.65, "−0.3 to 0 eV": 0.64, "0 to 0.3 eV": 0.55, "0 to 1.5 eV": 0.56}, "shares_at_the_fermi_level_percent": {"Ga 4p": 48, "Ba 5d": 34, "Pd 4d": 8, "Ga 4s": 2, "the rest": 8}, "states_at_the_fermi_level_per_eV_per_atom_of_its_element": {"Ba 5d": 0.63, "Pd 4d": 0.23, "Ga 4s": 0.021, "Ga 4p": 0.67}}, "ground_state": {"method": "r²SCAN", "program": "our DFT code", "energy_above_hull_meV_per_atom": 81, "magnetic_order": "none"}, "notes_on_the_results": {"notes": ["Within 1.5 eV of the Fermi level the density of states, per eV and atom and averaged over about 0.1 eV, is highest (0.81) at −1.30 eV. Within 1.5 eV of the Fermi level it is lowest (0.39) at −0.35 eV."]}, "run_times": {"this_property": ["Our DFT code, r²SCAN single point with density of states, 2 runs (18 atoms, 243 k-points, 867-point k-mesh for the density of states): 85 s to 2.4 min each on 16 vCPUs.", "Of these, the runs added for the analysis of the shells (methods run: r²SCAN) used 23 vCPU-minutes.", "Of these, the runs added for the analysis of the Fermi level (methods run: r²SCAN) used 38 vCPU-minutes.", "A calculation may also rest on runs that weren't added for it."]}}